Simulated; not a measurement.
{"formula": "SrMgGe", "space_group": "Pnma", "property": "relaxed structure and formation energy", "method": {"name": "r²SCAN", "program": "dft", "known_error": "On alloys and other crystals with few anions or none in our tests, it missed measured formation enthalpies by 0.05 eV per atom and volumes by 1.5% on average."}, "notes": ["A learned potential took the relaxation's first steps, and DFT finished it. No distortion of lower symmetry was looked for, except any that an order of spins or orbitals brings, so the crystal may be unstable against one.", "The hull is built from a list of measured and predicted phases of these elements, in the same method. Most of those were relaxed by a learned potential and then loosely by DFT, which in a few left the potential's cell as it was.", "A real form can lie above another if it is made at high pressure or temperature. DFT can also misrank two forms, as r²SCAN puts rutile above anatase, and hcp Co above bcc."], "caution": "Some of these results are doubtful; see the notes after them.", "values": {"formation_energy_eV_per_atom": -0.629, "energy_above_hull_meV_per_atom": 11, "cohesive_energy_eV_per_atom": 3.09, "band_gap_eV": 0.32, "gap_is_direct": true, "least_direct_gap_eV": 0.32, "density_g_per_cm3": 3.96, "volume_Å3_per_atom": 25.77, "magnetic_order": "none", "dimensions_of_bonding": 3, "is_polar": false, "nearest_neighbours_Å": {"Mg–Ge": 2.8, "Sr–Ge": 3.25}, "neighbours": {"Sr": "5 Ge (1 at 3.25, 2 at 3.32 and 2 at 3.33 Å), 6 Mg at 3.39 to 3.69 Å and 2 Sr at 3.90 Å", "Mg": "4 Ge (2 at 2.80, 1 at 2.86 and 1 at 3.02 Å), 2 Mg at 3.37 Å and 6 Sr at 3.39 to 3.69 Å", "Ge": "4 Mg (2 at 2.80, 1 at 2.86 and 1 at 3.02 Å) and 5 Sr (1 at 3.25, 2 at 3.32 and 2 at 3.33 Å)"}, "lowest_mixture_of_other_formulas": [{"formula": "Sr3Mg4Ge4", "space_group": "Immm", "share_of_atoms": 0.765, "formation_energy_eV_per_atom": -0.574, "structure_is_from": "Alexandria"}, {"formula": "Sr2Ge", "space_group": "Pnma", "share_of_atoms": 0.166, "formation_energy_eV_per_atom": -0.649, "structure_is_from": "the Materials Project"}, {"formula": "Sr6Mg23", "space_group": "Fm-3m", "share_of_atoms": 0.07, "formation_energy_eV_per_atom": -0.082, "structure_is_from": "the Materials Project"}], "energy_above_that_mixture_meV_per_atom": -77}, "structure": {"cell": {"a": 7.844, "b": 4.603, "c": 8.565}, "sites": [["Sr", "4c", 0.0151, 0.25, 0.1834], ["Mg", "4c", 0.1413, 0.25, 0.5629], ["Ge", "4c", 0.2804, 0.25, 0.8913]], "relaxed_in": "r²SCAN", "before_relaxation": {"source": "a calculated one from the Materials Project", "space_group": "Pnma", "cell": {"a": 7.85, "b": 4.604, "c": 8.548}, "sites": [["Sr", "4c", 0.0155, 0.25, 0.1836], ["Mg", "4c", 0.1425, 0.25, 0.5627], ["Ge", "4c", 0.2804, 0.25, 0.8907]]}}, "notes_on_the_results": {"notes": ["With a gap as narrow as this crystal's, r²SCAN can put the wrong valley lowest, as it does in Ge.", "The formation energy is relative to fcc Sr (ferromagnetic in r²SCAN, unlike the real metal; the moments lower it by about 8 meV per atom), hcp Mg and diamond Ge.", "The crystal lies 11 meV per atom above another structure of this formula, one built by analogy with a form of BaMgGe, in space group P4/nmm. That structure has a formation energy of −0.640 eV per atom and 26.2 Å³ per atom, and is listed with 6 atoms in its primitive cell. On its own mesh of k-points, that structure's gap is zero in r²SCAN.", "The relaxed crystal is itself among the listed phases, one from the Materials Project, and the Materials Project or the COD lists a sample in its space group.", "No moments survive from a start with parallel spins.", "The band gap is direct, at Γ.", "In r²SCAN, a gap as narrow as this crystal's is often half the real one, or less."]}, "run_times": {"relaxation_and_ground_state": ["r²SCAN single point, 4 runs (12 atoms): from 4 s (54 k-points, light settings) to 14 s (45 k-points, spin-polarised) on 4 vCPUs (AMD EPYC), summing to 38 s.", "r²SCAN relaxation (12 atoms, 60 k-points, 6 steps): 26 s on 16 vCPUs (AMD EPYC).", "r²SCAN single point with band energies (12 atoms, 72 k-points, bands at 102 k-points): 10 s on 16 vCPUs (AMD EPYC).", "r²SCAN single point with band energies, 2 runs (12 atoms, 72 k-points): 8 s (bands at 4 k-points) and 8 s (bands at 10 k-points) on 4 vCPUs (AMD EPYC).", "Together these used 13 vCPU-minutes."]}}